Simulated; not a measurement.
{"formula": "LuVO4", "space_group": "I4_1/amd", "property": "the optical frequencies, with the atoms that move in each", "method": {"name": "lattice dynamics at Γ, starting from the crystal as relaxed in SCAN", "program": "VASP 6.6.1", "run_in": "SCAN", "as_run": ["VASP calculated the vibrations at Γ from displacements in SCAN, for the relaxed crystal."], "in_general": "The harmonic frequencies at the zone centre of the primitive cell are calculated in the ground state's own method and magnetic order, for a metal or an insulator. They leave out the longitudinal shift, anharmonicity and the rest of the zone, so they can't show that a crystal is stable. Against 15 or more crystals' measurements, r²SCAN's and HSE06's highest frequency was typically 2 or 3% off, more if soft. Our DFT code gives the force constants, or VASP the forces on displaced atoms, from which our own scripts take them. The scripts impose the crystal's symmetry and the acoustic sum rule, and find the modes."}, "notes": ["VASP calculated the vibrations at Γ from displacements in SCAN, for the relaxed crystal."], "structure": {"origin_choice": 2, "cell": {"a": 7.006, "c": 6.192}, "sites": [["Lu", "4a", 0, 0.75, 0.125], ["V", "4b", 0, 0.25, 0.375], ["O", "16h", 0, 0.0632, 0.199]], "relaxed_in": "SCAN", "starting_structure": "a measured one from the Crystallography Open Database"}, "values": {"lowest_optical_vibration_at_Γ_in_cm⁻¹": 99, "highest_vibration_at_Γ_without_the_longitudinal_shift_in_cm⁻¹": 929}, "notes_on_the_results": {"notes": ["Optical vibrations at Γ in cm⁻¹, each with the element that has the largest share of its kinetic energy: 99 (100% O), 111 (×2, 84% Lu), 117 (96% Lu), 163 (×2, 84% O), 187 (×2, 37% O), 190 (100% O), 199 (50% O), 253 (×2, 93% O), 264 (×2, 50% O), 267 (100% O), 276 (50% O), 320 (×2, 80% O), 358 (100% O), 391 (100% O), 401 (×2, 88% O), 458 (64% O), 465 (100% O), 502 (79% O), 807 (×2, 69% O), 836 (64% O), 851 (70% O), 866 (×2, 72% O), 912 (100% O), 929 (100% O). In a polar crystal these are the transverse frequencies.", "Each element's frequency in cm⁻¹, if one of its atoms moved in every primitive cell, all in step, with the other atoms held, as a root mean square over sites and directions: Lu 137, V 519 and O 514. The root mean square of all the frequencies at Γ, with the three acoustic ones as zero, is 473 cm⁻¹."]}, "run_times": {"this_calculation": ["VASP, SCAN forces in one displaced cell for Γ phonons, 12 runs (12 atoms, 4×4×4 k-mesh): 2.5 to 6.8 min each on 16 vCPUs (AMD EPYC), summing to 46 min."]}}